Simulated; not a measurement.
{"formula": "Ni4Ir", "space_group": "I4/m", "property": "relaxed structure and formation energy", "method": {"name": "r²SCAN", "program": "dft", "known_error": "On magnetic metals in our tests, it missed measured formation enthalpies by 0.08 eV per atom and volumes by 2% on average. Its competing phases and elements may have used one too. Put on one zero, their energies agreed within 0.13 meV per atom in nine of ten, but about one magnetic run in fifty ended in another state."}, "notes": ["A learned potential took the relaxation's first steps, and DFT finished it. No distortion of lower symmetry was looked for, except any that an order of spins or orbitals brings, so the crystal may be unstable against one.", "The values with spin–orbit coupling rest on a further run, with no atom moved and the spins started along c. All the others leave it out.", "The hull is built from a list of measured and predicted phases of these elements, in the same method. Most of those were relaxed by a learned potential and then loosely by DFT, which in a few left the potential's cell as it was.", "In our tests the cohesive energies of 22 transition metals missed by 0.4 eV per atom on average, and a compound carries its elements' errors in proportion.", "The states at the Fermi level are averaged over about 0.1 eV.", "The formation energy is relative to ferromagnetic fcc Ni and fcc Ir.", "Our list of phases has no other structure of this formula, so none was compared.", "The magnetic orders were compared without spin–orbit coupling, which is strong on Ir, and can change which is lowest.", "r²SCAN can give a metal moments that are too large, or that the real one lacks, and can choose the wrong order."], "structure": {"cell": {"a": 5.645, "c": 3.579}, "sites": [["Ni", "8h", 0.1972, 0.4009, 0], ["Ir", "2a", 0, 0, 0]], "relaxed_in": "r²SCAN", "before_relaxation": {"source": "a calculated one from the Alexandria database", "space_group": "I4/m", "cell": {"a": 5.694, "c": 3.605}, "sites": [["Ni", "8h", 0.1986, 0.3999, 0], ["Ir", "2a", 0, 0, 0]]}}, "values": {"formation_energy_eV_per_atom": 0.005, "energy_above_hull_meV_per_atom": 13, "cohesive_energy_eV_per_atom": 5.14, "band_gap_eV": 0.0, "states_at_fermi_level_per_eV_per_atom": 1.25, "unenhanced_sommerfeld_coefficient_mJ_per_K2_per_mol_of_atoms": 2.94, "density_g_per_cm3": 12.43, "volume_Å3_per_atom": 11.41, "magnetic_order": "ferromagnetic", "kind_of_order_is_decided_in_this_method": true, "net_moment_μB_per_formula_unit": 3.82, "formation_energy_with_spin_orbit_eV_per_atom": 0.0, "band_gap_with_spin_orbit_eV": 0.0, "states_at_fermi_level_with_spin_orbit_per_eV_per_atom": 1.22, "dimensions_of_bonding": 3, "is_polar": false, "nearest_neighbours_Å": {"Ni–Ni": 2.49, "Ni–Ir": 2.52}, "neighbours": {"Ni": "9 Ni (1 at 2.49, 4 at 2.51 and 4 at 2.54 Å) and 3 Ir (1 at 2.52 and 2 at 2.54 Å) [cuboctahedron]", "Ir": "12 Ni (4 at 2.52 and 8 at 2.54 Å) [cuboctahedron]"}, "shortest_distances_of_other_pairs_Å": {"Ir–Ir": 3.58}, "lowest_mixture_of_other_formulas": [{"formula": "Ni", "share_of_atoms": 0.6}, {"formula": "NiIr", "space_group": "I4_1/amd", "share_of_atoms": 0.4, "formation_energy_eV_per_atom": -0.021, "structure_is_from": "Alexandria"}], "energy_above_that_mixture_meV_per_atom": 13}, "notes_on_the_results": {"notes": ["The relaxed crystal is itself among the listed phases, one from Alexandria."]}, "run_times": {"relaxation_and_ground_state": ["The learned potential PET-OMat, first guess at the structure, which DFT may not use (5 atoms): 9 s on 4 vCPUs (AMD EPYC).", "r²SCAN single point, 12 runs: from 4 s (5 atoms, 640 k-points, light settings) to 2.5 min (20 atoms, 192 k-points, spin-polarised, light settings) on 4 vCPUs, summing to 4.8 min.", "r²SCAN relaxation (5 atoms, 768 k-points, spin-polarised, 7 steps): 7 s on 16 vCPUs (AMD EPYC).", "r²SCAN relaxation (5 atoms, 768 k-points, 5 steps): 13 s on 4 vCPUs (Intel Xeon 6975P-C).", "r²SCAN single point, 3 runs (5 atoms, 640 k-points, spin-polarised, light settings): 25 s to 2.8 min each on 4 vCPUs, summing to 4.3 min.", "r²SCAN single point (5 atoms, 1,792 k-points, spin-polarised): 76 s on 16 vCPUs (AMD EPYC).", "r²SCAN relaxation (5 atoms, 768 k-points, spin-polarised, 6 steps): 47 s on one H100 GPU.", "r²SCAN single point with band energies (5 atoms, 2,048 k-points, bands at 537 k-points, spin-polarised): 73 s on 4 vCPUs (Intel Xeon).", "r²SCAN single point with density of states (5 atoms, 375 k-points, 3,000-point k-mesh for the density of states, spin-polarised): 16 s on 4 vCPUs (AMD EPYC 9R45).", "r²SCAN+SOC single point with density of states (5 atoms, 375 k-points, 3,000-point k-mesh for the density of states): 9 s on one H100 GPU.", "Together these used 66 vCPU-minutes and 56 s of an H100."]}}